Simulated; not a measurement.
{"formula": "InSiTe3", "space_group": "C2/m", "property": "doping limits", "method": {"name": "r²SCAN+rVV10 supercells of the charged native defects, at one k-point, corrected for their size, and set against HSE06's band edges", "program": "VASP 6.6.1, with our DFT code for the band edges and the permittivity, and pydefect 0.10.1 for the correction", "known_error": "Where two crystals' limits differed by 0.75 eV or more, the one with the lower value had reached the higher measured carrier density in 26 of 26 p-type pairs, mostly against three oxides, and 36 of 47 n-type ones, and in wide gaps the limits can be too hopeful by 0.7 eV or more."}, "notes": ["The limits are from vacancies of In, Si and Te; the vacancy of a whole Si₂Te₆ group; interstitial In, Si and Te; the antisites In on Si, In on Te, Si on In, Si on Te, Te on In and Te on Si. Net charges are in brackets, with any spin. The elements' usual charges are no guide here, so each is taken with its electrons paired at growing charges of both signs, up to one that is too great for it, and beyond 4 only as far as its ions' full charges lead. Unpaired electrons are tried where one of those states has a level for them. A listed state needn't be the defect's stable one anywhere in the gap, and at a high charge may include carriers that the host traps beside it. A defect that rebuilds its bonds in a way that wasn't calculated may cost less, which would make a limit too hopeful. No group was calculated as an interstitial. The supercell has 50 atoms, and its images lie 11.9 Å apart. There, at one mean-value k-point, away from Γ, VASP relaxed 172 defect structures with PBEsol, and then, with r²SCAN+rVV10, each defect's best at each charge that it held. A relaxation stops, often at its first step in the second functional, once it is predicted to gain under 4 meV more in the first or 8 meV in the second, and that gain is counted. One that runs out of steps may have up to 50 meV left. The size correction (after Kumagai and Oba) uses a static permittivity of 8 to 20 by axis.", "A limit is the Fermi level at which the first of these native defects costs nothing, and says nothing of whether a dopant dissolves or is shallow.", "The remaining notes are on the crystal's structure and ground state.", "Without spin–orbit coupling, a narrow gap in r²SCAN+rVV10 of a compound of Sb, Te, Hg or Tl can be too wide as well as too narrow.", "With spin–orbit coupling a gap in r²SCAN+rVV10 is usually too narrow, so it needn't be nearer the real one than the gap without."], "structure": {"cell": {"a": 7.067, "b": 12.245, "c": 7.675, "beta": 107.58}, "sites": [["In", "4g", 0, 0.1669, 0], ["Si", "4i", 0.4477, 0, 0.8418], ["Te", "4i", 0.2461, 0, 0.2591], ["Te", "8j", 0.2449, 0.1696, 0.7413]], "relaxed_in": "r²SCAN+rVV10", "starting_structure": "a calculated one from the Alexandria database"}, "values": {"host_band_gap_eV": 1.1, "p_type_limit_above_valence_band_eV": 0.0, "n_type_limit_below_conduction_band_eV": -0.35, "growth_for_these_limits": "the best for each doping"}, "ground_state": {"method": "r²SCAN+rVV10", "program": "our DFT code", "energy_above_hull_meV_per_atom": 0, "magnetic_order": "none"}, "notes_on_the_results": {"notes": ["Aligned by the mean electrostatic potential, HSE06's valence-band top lies 0.20 eV below r²SCAN+rVV10's, and its conduction-band bottom 0.13 eV above r²SCAN+rVV10's, whose gap is 0.76 eV with the supercell's settings. These values leave out spin–orbit coupling, which narrows the ground state's gap by 0.14 eV. The chemical potentials are bounded by the crystal's competing phases, calculated in our DFT code with r²SCAN+rVV10 at 0 K. Any lower form of its own formula is ignored.", "p-type limit: 0.00 eV, counted from the valence-band top into the gap. With the Fermi level there, Te on In (+) and interstitial In (3+) cost nothing. By HSE06's edges that is too near the edge to tell whether p-type doping is hindered. This is in the growth that favours p-type doping most, with chemical potentials, counted from the elements at 0 K, of −0.98 eV for In, 0.00 eV for Si and −0.16 eV for Te, in equilibrium with elemental Si.", "In that growth, with the Fermi level at the valence-band top, the formation energies, in the order in which the donors would pin it, are 0.00 eV for Te on In (+), −0.01 eV for interstitial In (3+), 0.32 eV for interstitial Si (2+), 0.64 eV for interstitial Si (4+), 0.66 eV for Te on Si (4+), 0.17 eV for Si on In (+), 0.44 eV for the Si vacancy (2+), 0.66 eV for interstitial Si (3+, spin 1/2), 1.11 eV for Te on Si (5+, spin 1/2), 1.04 eV for interstitial Te (4+), 0.98 eV for In on Te (3+), 0.72 eV for Te on Si (2+), 0.83 eV for the Te vacancy (2+), 2.65 eV for the Si₂Te₆ vacancy (5+, spin 1/2), 1.13 eV for interstitial Te (2+), 0.57 eV for interstitial In (+), 2.30 eV for Si on Te (4+), 1.19 eV for In on Te (2+, spin 1/2), 2.56 eV for the Si₂Te₆ vacancy (4+), 2.22 eV for Si on Te (3+, spin 1/2), 1.77 eV for Si on Te (2+), 3.13 eV for the Si₂Te₆ vacancy (3+, spin 1/2), 1.32 eV for interstitial Te (+, spin 1/2), 1.52 eV for In on Te (+), 1.58 eV for In on Si (+), 3.60 eV for the Si₂Te₆ vacancy (2+), 2.57 eV for Si on Te (+, spin 1/2) and 3.11 eV for the In vacancy (+). Where a defect costs more at a greater charge, by these energies it never takes that charge with the Fermi level in the gap. For Si on Te (6+) there is only a rough estimate from PBEsol, by which it would pin the Fermi level later. Te on In (+) has 6 Te at 3.04 to 3.08 Å, where In had 6 Te at 3.01 Å.", "n-type limit: −0.35 eV, counted from the conduction-band bottom into the gap, and so inside the band. Only with the Fermi level there would the In vacancy (3−) cost nothing. This is in the growth that favours n-type doping most, with chemical potentials, counted from the elements at 0 K, of −0.63 eV for In, 0.00 eV for Si and −0.28 eV for Te, in equilibrium with elemental Si and solid In₂Te₃ from our own calculations. The limit depends on how stable solid In₂Te₃ really is, for which only a predicted structure was used.", "In that growth, with the Fermi level at the conduction-band bottom, the formation energies, in the order in which the acceptors would pin it, are 1.04 eV for the In vacancy (3−), 0.50 eV for In on Si (−), 1.30 eV for the In vacancy (2−, spin 1/2), 1.38 eV for the Si vacancy (2−), 0.76 eV for Si on In (−), 2.40 eV for In on Te (3−), 2.61 eV for interstitial In (3−), 1.81 eV for Si on Te (2−), 2.11 eV for interstitial In (2−, spin 1/2), 2.17 eV for In on Te (2−, spin 1/2), 2.17 eV for interstitial Si (2−), 5.00 eV for the Si₂Te₆ vacancy (4−), 4.80 eV for the Si₂Te₆ vacancy (3−, spin 1/2), 1.75 eV for interstitial In (−), 1.91 eV for Si on Te (−, spin 1/2), 2.02 eV for the In vacancy (−, spin 1), 2.08 eV for interstitial Si (−, spin 1/2), 2.09 eV for the Si vacancy (−, spin 1/2), 2.15 eV for In on Te (−), 4.63 eV for the Si₂Te₆ vacancy (2−) and 4.66 eV for the Si₂Te₆ vacancy (−, spin 1/2). Where a defect costs more at a greater charge, by these energies it never takes that charge with the Fermi level in the gap. Around the In vacancy (3−), its 6 nearest Te (at first 3.01 Å away) move about 0.05 Å outwards.", "The In vacancy (3+), the In vacancy (2+), the Si vacancy (4+), the Si vacancy (3+), the Te vacancy (4+), the Te vacancy (3+), In on Si (3+), In on Si (2+), In on Te (5+), In on Te (4+), Si on In (3+), Si on In (2+), Te on In (3+) and Te on In (2+) are left out, since each doesn't hold that charge here, and takes electrons from the valence band or from distant atoms. The Si vacancy (4−), the Si vacancy (3−), the Te vacancy (2−), the Te vacancy (−), interstitial Si (4−), interstitial Si (3−), interstitial Te (2−), interstitial Te (−), In on Si (3−), In on Si (2−), Si on In (3−), Si on In (2−), Si on Te (4−), Si on Te (3−), Te on In (−), Te on Si (2−) and Te on Si (−) are left out, since each doesn't hold that charge here, and gives electrons to the conduction band or to distant atoms. Whether a defect holds a charge was tested only in PBEsol or r²SCAN, so a state that is left out might be held with the Fermi level between r²SCAN's band edge and HSE06's. Both limits lie beyond r²SCAN's own band edges, so such a state could pin the Fermi level sooner. A hole or an electron in a wide orbital that is made of a band's own states is taken to move with that band's edge from r²SCAN to HSE06. The formation energies above include that change, which is 0.81 eV for the In vacancy (+), 0.20 eV for interstitial Si (3+, spin 1/2), 0.20 eV for Si on Te (3+, spin 1/2), 0.13 eV for Si on Te (+, spin 1/2), 0.20 eV for the In vacancy (−, spin 1), 0.20 eV for the Si vacancy (−, spin 1/2), 0.26 eV for interstitial In (3−), 0.13 eV for interstitial In (2−, spin 1/2), 0.26 eV for interstitial Si (2−) and 0.26 eV for In on Te (−)."]}, "run_times": {"this_property": ["Our DFT code, r²SCAN single point, 2 runs (10 atoms): 6 s (30 k-points) and 16 s (135 k-points) on 4 vCPUs (AMD EPYC).", "Our DFT code, r²SCAN single point with band energies (10 atoms, 80 k-points, bands at 131 k-points): 10 s on 16 vCPUs (AMD EPYC).", "Our DFT code, r²SCAN single point with band energies, 2 runs (10 atoms, 80 k-points): 12 s (bands at 35 k-points) and 12 s (bands at 30 k-points) on 4 vCPUs (AMD EPYC).", "Our DFT code, HSE06 single point with band energies (10 atoms, 48 k-points, bands at 5 k-points): 2.3 min on 16 vCPUs (AMD EPYC).", "Our DFT code, r²SCAN single point with band energies (10 atoms, 4×4×4 k-mesh, bands at 4 k-points): 12 s on 4 vCPUs (AMD EPYC).", "Our DFT code, r²SCAN DFPT Γ-point phonons, permittivity and Born charges with their ground state (10 atoms, 80 k-points, 7×7×7 k-mesh for the density and further k-points of its own for the field's response): 2.3 min on 16 vCPUs (AMD EPYC).", "pydefect, finite-size charge corrections, 223 runs: 2 to 4 s each on 4 vCPUs, summing to 8.0 min.", "Its runs, timed or not, include those on the perfect crystal, and any on an element, but not those behind its hull of competing phases."]}}